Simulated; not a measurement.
{"formula": "TmMgIn", "space_group": "P-62m", "property": "Bader charges", "method": {"name": "r²SCAN, with Bader's analysis of the density", "program": "our DFT code", "known_error": "In our tests on ten compounds of lanthanides with 4f in the core, our DFT code's charge on the lanthanide was 0.03 to 0.08 e higher than VASP's, and no other element's differed by more."}, "notes": ["Sites are numbered by element in the order of the structure's list, and are given only where an element's atoms differ by 0.05 e or more.", "A Bader charge is not an oxidation state: in a salt it's usually smaller, and in an alloy it also counts how the atoms share the space.", "Our own script averages the atoms' charges, and gives any maximum of the density on a bond between two like atoms of a non-metal or metalloid to those atoms.", "Electrons between the atoms, as in an electride, count as an atom's unless the density has a maximum there.", "The remaining notes are on the crystal's structure and ground state.", "Tm is calculated as trivalent, with its 4f electrons held in the core, so their moment and levels are left out. Its PAW file is pslibrary's, regenerated with an added f projector that was set by agreement with VASP."], "values": {"mean_charges_e": {"Tm": 1.4, "Mg": 1.39, "In": -2.79}, "charges_of_unlike_sites_e": {"In1": -3.04, "In2": -2.66}, "mean_basin_volumes_Å3": {"Tm": 19.6, "Mg": 8.0, "In": 45.8}}, "structure": {"cell": {"a": 7.422, "c": 4.621}, "sites": [["Tm", "3f", 0.4362, 0, 0], ["Mg", "3g", 0.7585, 0, 0.5], ["In", "1a", 0, 0, 0], ["In", "2d", "1/3", "2/3", 0.5]], "relaxed_in": "r²SCAN", "starting_structure": "a calculated one from the Materials Project"}, "ground_state": {"method": "r²SCAN", "program": "our DFT code", "energy_above_hull_meV_per_atom": 0, "magnetic_order_without_4f_moments": "none"}, "run_times": {"this_property": ["Our DFT code, r²SCAN single point with Bader charges (9 atoms, 539 k-points): 30 s on 4 vCPUs (AMD EPYC)."]}}